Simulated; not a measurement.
{"formula": "Ti6NiGa2", "space_group": "P-62m", "property": "magnetic ground state among collinear orders", "method": {"name": "r²SCAN", "program": "dft", "known_error": "On metals with no moment on V to Ni or in an f shell in our tests, it told rightly whether a magnet has a net moment or is an antiferromagnet in 4 of 7, gave moments to 7 of 18 that have no magnetic order, and made weak magnets' moments several times too large. Its competing phases and elements may have used any of our builds. Put on one zero, their energies agreed within 0.13 meV per atom in nine of ten, but about one magnetic run in fifty ended in another state."}, "notes": ["The moments are spins alone, and a site's is that within a sphere whose radius is about 0.4 of its atom's shortest bond.", "A label such as Ti1 counts that element's sites, in the structure's order.", "r²SCAN can give a metal moments that are too large, or that the real one lacks, and can choose the wrong order."], "caution": "Some of these results are doubtful; see the notes after them.", "values": {"magnetic_order": "antiferromagnetic", "kind_of_order_is_decided_in_this_method": true, "net_moment_μB_per_formula_unit": 0.0, "site_moments_μB": {"Ti1": [0.79, -0.79, 0.6, -0.6], "Ni": [0.03, -0.03]}, "list_of_orders": [{"order": "spins opposed in all of the Ti1–Ti1 pairs at 3.10 Å and none at 5.02 Å", "energy_meV_per_magnetic_atom": -23}, {"order": "spins opposed in all of the Ti2–Ti2 pairs at 3.10 Å (0.3 μB on only half of the Ti)", "energy_meV_per_magnetic_atom": -1.9}, {"order": "no moments", "energy_meV_per_magnetic_atom": 0}]}, "structure": {"cell": {"a": 7.301, "c": 3.116}, "sites": [["Ti", "3f", 0.3972, 0, 0], ["Ti", "3g", 0.7441, 0, 0.5], ["Ni", "1a", 0, 0, 0], ["Ga", "2d", "1/3", "2/3", 0.5]], "relaxed_in": "r²SCAN", "starting_structure": "a calculated one from the Alexandria database"}, "ground_state": {"method": "r²SCAN", "program": "dft", "energy_above_hull_meV_per_atom": 0}, "notes_on_the_results": {"notes": ["By their coarse meshes of k-points, the list's energies can be several meV off.", "Spins are opposed in all of the Ti1–Ti1 pairs at 3.12 Å and in 2/3 at 3.88 Å.", "This is the lowest state found from ten collinear starts. The list's distances and energies, per magnetic atom, are from rougher runs with fewer k-points, on the structure relaxed from parallel spins. The order that ends lowest has all of Ti1–Ti1 at 3.10 Å and 2/3 at 5.02 Å opposed. With the two compared states relaxed and with the full k-points, this state lies 35 meV per magnetic atom below the state without moments. The atoms that count as magnetic here are half of the Ti."]}}